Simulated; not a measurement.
{"formula": "FePd2Pt5", "space_group": "I4/mmm", "property": "electric field gradients and quadrupole couplings", "method": {"name": "r²SCAN", "program": "our DFT code", "known_error": "These runs use our DFT code's usual PAW data, as the ground state did."}, "notes": ["The gradients are for atoms at rest. Vzz is the tensor's principal value of largest size. A coupling is the size of eQVzz/h, for the isotope's tabulated quadrupole moment Q (Stone, IAEA, INDC(NDS)-0833, 2021). A site's number counts its element's sites in the structure's order.", "Spin–orbit coupling is left out, which can move the gradients at and beside Pt. In our tests it moved some heavy elements' by next to nothing, and Bi's in Bi₂Se₃ by over half.", "The gradients are those of the magnetic state, whose order, uneven filling of the orbitals or slight distortion can give a site a gradient or an asymmetry that the structure's symmetry forbids. Where it makes a site's atoms differ, the largest is given. An NQR line leaves out the hyperfine field of that order, which would split it.", "The remaining notes are on the crystal's structure and ground state.", "r²SCAN can give a metal moments that are too large, or that the real one lacks, and can choose the wrong order."], "caution": "Some of these results are doubtful; see the notes after them.", "structure": {"cell": {"a": 3.906, "c": 15.62}, "sites": [["Fe", "2a", 0, 0, 0], ["Pd", "4e", 0, 0, 0.2524], ["Pt", "2b", 0, 0, 0.5], ["Pt", "8g", 0, 0.5, 0.1207]], "relaxed_in": "r²SCAN", "starting_structure": "a calculated one from the Alexandria database"}, "values": {"sites": {"Fe": {"Vzz_1e21_V_per_m2": -1.24, "asymmetry": 0.0}, "Pd": {"Vzz_1e21_V_per_m2": 0.11, "asymmetry": 0.0, "isotope": "105Pd", "quadrupole_coupling_size_MHz": 1.79, "highest_NQR_line_MHz": 0.537}, "Pt1": {"Vzz_1e21_V_per_m2": -4.08, "asymmetry": 0.0, "Vzz_axis": "along c"}, "Pt2": {"Vzz_1e21_V_per_m2": -2.45, "asymmetry": 0.51, "Vzz_axis": "at right angles to c"}}}, "ground_state": {"method": "r²SCAN", "program": "our DFT code", "energy_above_hull_meV_per_atom": 0, "magnetic_order": "ferromagnetic"}, "notes_on_the_results": {"notes": ["By Löwdin's projections in our DFT code, Pt1's d orbitals hold 8.94 electrons, and dxy + dx²−y² − (dxz + dyz)/2 − dz² is +0.09, with z along the axis of Vzz; Pt2's d orbitals hold 8.99 electrons, and dxy + dx²−y² − (dxz + dyz)/2 − dz² is +0.07, with z along the axis of Vzz. These counts move charge from anions to cations, so they compare only between sites with like neighbours, and to about 0.03 electron. A positive imbalance makes Vzz more positive, but uneven p orbitals, which aren't counted, often outweigh it.", "The gradient at Pd, Pt1 and Pt2 is what is left of large parts that cancel. In our repeats of gradients over 0.3 × 10²¹ V/m² that passed our other checks, our DFT code's and VASP's sizes differed by over a quarter at 3 of 36 sites of Pd.", "At Fe and Pd, a coarser mesh of k-points may change the gradient by up to a quarter, or by 0.04 × 10²¹ V/m² where it is small.", "We haven't compared a gradient at Pt1 and Pt2 with measurement, so the known error doesn't cover it."]}, "run_times": {"this_property": ["Our DFT code, r²SCAN single point with electric field gradients (8 atoms, 3,456 k-points, spin-polarised): 2.1 min on 16 vCPUs (Intel Xeon).", "Our DFT code, r²SCAN single point with electric field gradients on a coarser k-mesh as a check (8 atoms, 1,600 k-points, spin-polarised): 3.5 min on 4 vCPUs (Intel Xeon).", "Our DFT code, r²SCAN single point (8 atoms, 784 k-points, spin-polarised): 90 s on 4 vCPUs (AMD EPYC).", "Together these used 53 vCPU-minutes."]}}